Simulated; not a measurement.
{"material": "amorphous Co₅₅Fe₃₅B₁₀", "nominal_atomic_percent": {"B": 10.0, "Co": 55.0, "Fe": 35.0}, "how_its_cells_were_made": "The learned potential PET-OMat-S 1.0 cooled 4 melts of about 100 atoms (starting temperature 2600 to 3000 K) at 71 to 83 K/ps, with its pressure corrected to DFT's, to 45% of their starting temperature, and then to 300 K in a few ps. VASP, in r²SCAN at one k-point, with collinear spin from a ferromagnetic start, then relaxed each glass's atoms and volume at 0 K. So fast a quench leaves more disorder than a real glass has, and the composition may really crystallise or unmix.", "cell": "Number 1 of 4. One cell's values scatter about the glass's.", "atoms_in_the_cell": {"B": 10, "Co": 54, "Fe": 34}, "structure": {"method": "A learned potential's quench, relaxed in r²SCAN by VASP.", "cubic_cell_side_angstrom": 10.191, "positions_angstrom": {"B": [[9.08, 1.32, 0.79], [9.43, 7.66, 1.96], [3.26, 6.47, 6.27], [1.03, 9.85, 3.39], [2.97, 7.15, 3.2], [6.02, 2.31, 8.55], [4.27, 6.5, 10.11], [9.93, 5.79, 7.25], [3.58, 2.25, 6.32], [2.82, 9.51, 5.71]], "Co": [[2.74, 0.05, 9.31], [5.95, 8.19, 7.38], [5.64, 1.51, 1.75], [8.21, 7.91, 0.41], [10.15, 2.91, 4.58], [6.46, 6.65, 9.09], [0.39, 4.6, 9.07], [4.27, 8.41, 9.36], [1.1, 7.98, 2.59], [3.41, 5.57, 4.48], [4.52, 10.11, 7.46], [5.28, 3.1, 0.04], [5.14, 0.77, 9.61], [6.5, 9.18, 9.43], [3.49, 1.32, 2.91], [5.7, 5.24, 0.68], [8.11, 3.95, 3.87], [5.72, 4.85, 3.47], [3.46, 4.54, 9.53], [0.01, 1.49, 6.54], [1.85, 3.22, 6.08], [0.59, 5.17, 5.12], [0.08, 6.04, 0.94], [9.47, 8.55, 4.04], [8.8, 10.03, 9.65], [1.98, 9.99, 1.55], [1.6, 5.72, 2.81], [9.56, 6.29, 3.44], [7.36, 1.91, 10.12], [9.45, 3.32, 0.68], [5.69, 4.46, 8.19], [1.88, 1.17, 4.64], [4.18, 3.23, 4.67], [4.31, 8.15, 5.57], [8.67, 9.77, 6.07], [9.3, 7.15, 5.85], [4.3, 3.45, 2.23], [0.52, 7.57, 7.74], [4.17, 0.7, 5.14], [7.63, 0.01, 3.79], [6.28, 0.05, 5.78], [8.0, 1.97, 5.5], [1.8, 5.42, 7.28], [3.08, 7.81, 1.23], [10.07, 4.15, 2.64], [3.11, 1.98, 0.6], [9.77, 0.7, 4.26], [9.06, 6.37, 9.08], [7.62, 3.1, 7.62], [4.14, 6.45, 8.03], [0.82, 9.39, 5.79], [3.89, 4.36, 6.76], [5.55, 2.15, 6.62], [2.33, 0.82, 7.01]], "Fe": [[9.62, 9.8, 1.9], [8.42, 1.93, 2.68], [1.73, 7.36, 5.03], [8.35, 8.32, 7.92], [3.02, 9.17, 3.62], [7.69, 5.82, 7.12], [9.68, 3.81, 6.83], [6.56, 4.0, 5.66], [7.32, 0.65, 7.83], [6.99, 8.13, 5.28], [0.8, 1.04, 0.06], [6.91, 3.54, 1.79], [2.66, 8.36, 7.5], [5.44, 9.61, 3.48], [3.69, 5.62, 1.81], [5.44, 6.1, 5.92], [0.78, 1.8, 2.36], [4.34, 9.8, 1.29], [3.88, 2.39, 8.38], [9.39, 2.15, 8.8], [2.08, 6.49, 9.64], [7.9, 5.81, 1.66], [1.71, 3.98, 0.9], [2.16, 3.53, 3.53], [7.79, 4.41, 9.6], [5.16, 7.15, 3.41], [0.49, 8.39, 0.02], [7.5, 6.05, 4.5], [7.15, 10.02, 1.35], [1.56, 2.6, 8.5], [7.49, 7.99, 2.82], [0.41, 9.96, 8.15], [6.07, 2.05, 3.97], [5.77, 7.67, 1.08]]}}, "density": {"method": "The volume that VASP's r²SCAN gave after the learned potential's quench.", "known_error": "Against 31 measured amorphous metals it was 3% high on average, and its root-mean-square error in a change was 9%.", "g_per_cm3": 8.14}}